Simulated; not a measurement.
{"property": "binding energies and charge levels of a defect pair", "host": "4H-SiC", "formula": "SiC", "space_group": "P6_3mc", "defect": "B on a site of Si next to Ge on a site of Si", "symbol": "B_Si–Ge_Si", "method": "The defects' values and the gaps are calculated by DFT, and not measured. The main ones are the hybrid HSE06's, with r²SCAN's beside them where those were obtained. The program is the DFT code, a plane-wave PAW code, at 420 eV, with one mean-value k-point in each supercell. In every functional the cell is held at r²SCAN's lattice, and the host's sites and the distances between them are r²SCAN's. At each charge r²SCAN relaxed many starts in the small cell (sites, bonds made or broken, spins and random moves), and the best of those in the main cell. HSE06 then relaxed the best few at the charges that might be stable, with further starts where a carrier might settle on one atom. In the main cell the lowest states' energies add r²SCAN's change from that k-point to a 2×2×2 mesh. Charged cells have Kumagai and Oba's correction (Phys. Rev. B 89, 195205), by our own code, with the static permittivity. Band edges are the perfect crystal's in the same functional, a hybrid's from a coarse mesh plus r²SCAN's change to a fine one, and they aren't shifted to the measured gap. As a check of the size, r²SCAN's lowest structures were relaxed again in the large cell. There is no spin–orbit coupling, dispersion term or vibrational energy. Each run's spin is collinear and fixed. Open shells with no net spin were tried only on dangling bonds in a covalent crystal, or where some moments had turned over by themselves. Holes on separate anions were mostly tried only with parallel spins, so their net spin is undecided.", "known_error": "Against 60 measured levels of pairs, most of them in Si and none a deep one in an oxide, this method's HSE06 missed by 0.09 eV on average and by at most 0.42, so close levels or spins may be in the wrong order, and 14 of the 60 came out metastable or at or beyond a band's edge. Against 18 measured binding energies HSE06 missed by 0.21 eV on average and by at most 0.74, nearly always binding too strongly. Other functionals' values weren't checked against measurements. Levels in wide-gap oxides and nitrides are probably less sure, since they move with the share of exact exchange. The large cell moved about 95% of r²SCAN's levels and bindings by 0.09 eV or less, though it tends to move a layered host's further. Searching 61 defects again, with three times the random moves, found a lower state in HSE06 for 5 of them, by 0.2 to 0.5 eV, and at 7 of 183 stable charges.", "definitions": "The two parts are nearest neighbours of their kinds of site, and an interstitial lies beside its partner or on an atom beside it. A binding energy is the separate parts' energy less the pair's, so it's positive where they attract. At a fixed charge the parts share it in the cheapest way that their counted states allow, which may leave a hole (h⁺) or an electron (e⁻) to the crystal. At a given Fermi level each has its own stable charge, and electrons come and go at that level. A neutral defect is the lowest of its neutral state and its charged ones with their carriers given to the crystal, at the band's edge or self-trapped. Each charge has the lowest sites, shape and spin that were found for it, so a level may join states on unlike sites. Levels are thermodynamic. Stable charges, structures and unlabelled values are HSE06's. A level at or just beyond an edge is of a localised state, and may lie inside the real gap, above all where HSE06's is too narrow. Another functional's values are for the same charges, from its own valence band, and may lie outside its own gap. They're left out where no such state was obtained in it, or its lowest isn't counted. A state isn't counted if a carrier has over 30% of its weight spread on the far half of the atoms, so shallow, hydrogen-like levels are missing, and such a donor or acceptor shows as charged across the gap. Nor is one in which the host breaks down at an extreme charge, by joining its anions with more holes than the parts bring or by further atoms leaving their sites, though most that have a milder charge's shape do count, as do most pairs with v_O at +2. Such states weren't searched in full. A state's energy is its cell's less the perfect cell's, with its electrons exchanged at the valence band's top and no reservoir for its atoms. Its nearest atoms are in Å from its middle. An atom's moment is the spin in its share of the cell, which can be a neighbour's dangling bond's. A small v is a vacancy.", "notes_with_values_in_HSE06_unless_they_name_another_method": [], "band_gap_eV": {"HSE06": 3.14, "r2SCAN": 2.6}, "binding_energies": {"at_fixed_charge": [{"reaction": "B_Si(0) + Ge_Si(0) → B_Si–Ge_Si(0)", "binding_eV": {"HSE06": 0.07}}, {"reaction": "B_Si(-1) + Ge_Si(0) → B_Si–Ge_Si(-1)", "binding_eV": {"HSE06": 0.05, "r2SCAN": 0.05, "r2SCAN_in_the_large_cell": 0.04}}], "by_fermi_level_in_HSE06": [{"fermi_level": "the valence band's top", "reaction": "B_Si(0) + Ge_Si(0) → B_Si–Ge_Si(0)", "binding_eV": {"HSE06": 0.07}}, {"fermi_level": "mid-gap", "reaction": "B_Si(-1) + Ge_Si(0) → B_Si–Ge_Si(-1)", "binding_eV": {"HSE06": 0.05}}, {"fermi_level": "the conduction band's bottom", "reaction": "B_Si(-1) + Ge_Si(0) → B_Si–Ge_Si(-1)", "binding_eV": {"HSE06": 0.05}}], "between_neutral_defects_in_HSE06": {"binding_eV": {"HSE06": 0.07}, "with_their_carriers_in_the_crystal": []}}, "stable_charges_in_HSE06": [0, -1], "charge_transition_levels": [{"transition": "(0/-1)", "above_valence_band_eV": {"HSE06": 0.31, "r2SCAN": 0.1}, "below_conduction_band_in_HSE06_eV": 2.83}], "levels_at_or_just_beyond_an_edge_in_HSE06": [{"transition": "(+1/0)", "above_valence_band_eV": {"HSE06": -0.07}, "below_conduction_band_in_HSE06_eV": 3.21}], "parts_alone": {"B_Si": {"stable_charges_in_HSE06": [0, -1], "charge_transition_levels": [{"transition": "(0/-1)", "above_valence_band_eV": {"HSE06": 0.29}, "below_conduction_band_in_HSE06_eV": 2.85}], "levels_at_or_just_beyond_an_edge_in_HSE06": [{"transition": "(+1/0)", "above_valence_band_eV": {"HSE06": -0.08}, "below_conduction_band_in_HSE06_eV": 3.22}]}, "Ge_Si": {"stable_charges_in_HSE06": [0], "charge_transition_levels": []}}, "states": [{"method": "HSE06, with r²SCAN's change to the finer mesh in its energy", "charge": 1, "stable_for_fermi_levels_eV": null, "net_spin_μB": 0, "structure": "One Ge lies on a 4-fold site of Si, with 4 C at 1.95 to 1.98 Å. One B lies 0.42 Å from a 4-fold site of Si, with 3 C at 1.63 to 1.65 Å. Those two atoms are 3.08 Å apart.", "energy_eV": {"HSE06": -3174.866}, "of_which_Kumagai_Oba_correction_eV": 0.126}, {"method": "HSE06, with r²SCAN's change to the finer mesh in its energy", "charge": 0, "stable_for_fermi_levels_eV": [0.0, 0.31], "net_spin_μB": 1, "structure": "One Ge lies on a 4-fold site of Si, with 4 C at 1.96 to 1.97 Å. One B lies 0.37 Å from a 4-fold site of Si, with 3 C at 1.64 to 1.67 Å. Those two atoms are 3.07 Å apart. Its largest moments, in μB, are 0.58 on C.", "energy_eV": {"HSE06": -3174.94}, "of_which_Kumagai_Oba_correction_eV": 0, "nearest_atoms": ["Ge 1.52 0.17 -0.05", "B -1.52 -0.17 0.05", "C -0.14 -0.69 -0.66", "C -2.93 -0.67 -0.64", "C -1.50 0.13 1.69", "C 1.58 0.17 1.90", "C 1.58 2.01 -0.72", "C 3.14 -0.73 -0.71", "C -1.50 2.11 -0.75"], "next_state_found": {"method": "HSE06, with r²SCAN's change to the finer mesh in its energy", "higher_by_eV": {"HSE06": 0.06}, "net_spin_μB": 1, "structure": "One B lies 0.34 Å from a 4-fold site of Si, with 3 C at 1.65 to 1.66 Å. One Ge lies on a 4-fold site of Si, with 4 C at 1.95 to 1.97 Å. Those two atoms are 2.91 Å apart. Its largest moments, in μB, are 0.57 on C."}}, {"method": "HSE06, with r²SCAN's change to the finer mesh in its energy", "charge": -1, "stable_for_fermi_levels_eV": [0.31, 3.14], "net_spin_μB": 0, "structure": "One Ge lies on a 4-fold site of Si, with 4 C at 1.95 to 1.97 Å. One B lies on a 4-fold site of Si, with 4 C at 1.74 to 1.78 Å. Those two atoms are 3.04 Å apart.", "energy_eV": {"HSE06": -3174.627}, "of_which_Kumagai_Oba_correction_eV": 0.183, "nearest_atoms": ["Ge 1.52 0.00 0.00", "B -1.52 0.00 0.00", "C -0.13 -0.85 -0.60", "C -2.95 -0.83 -0.58", "C -1.51 1.67 -0.58", "C -1.50 0.01 1.78", "C 1.57 1.85 -0.65", "C 1.57 0.01 1.97", "C 3.15 -0.91 -0.64"], "next_state_found": {"method": "HSE06, with r²SCAN's change to the finer mesh in its energy", "higher_by_eV": {"HSE06": 0.03}, "net_spin_μB": 0, "structure": "One B lies on a 4-fold site of Si, with 4 C at 1.74 to 1.77 Å. One Ge lies on a 4-fold site of Si, with 4 C at 1.95 to 1.97 Å. Those two atoms are 3.05 Å apart."}}], "search": {"charges_tried": [-3, -2, -1, 0, 1, 2, 3], "r2SCAN_relaxations_in_the_small_cell": 352, "r2SCAN_relaxations_in_the_main_cell": 29, "HSE06_relaxations": 12}, "host_crystal": {"lattice": "relaxed in r²SCAN", "primitive_cell_Å": ["3.0775 0.0000 0.0000", "-1.5388 2.6652 0.0000", "0.0000 0.0000 10.0765"], "atoms_Å": ["Si 0.0000 0.0000 10.0762", "Si 0.0000 0.0000 5.0380", "Si 0.0000 1.7768 2.5194", "Si 1.5388 0.8884 7.5577", "C 0.0000 0.0000 1.8885", "C 0.0000 0.0000 6.9268", "C 0.0000 1.7768 4.4143", "C 1.5388 0.8884 9.4526"], "static_permittivity_in_r2SCAN_xx_yy_zz": [9.7, 9.7, 10.4], "supercells": {"small": {"atoms": 96, "nearest_image_Å": 10.7}, "main": {"atoms": 160, "nearest_image_Å": 12.3, "matrix": [[0, 4, 0], [2, -1, -1], [-5, -2, 0]], "k_point": [0.188, 0.145, 0.25]}, "large": {"atoms": 320, "nearest_image_Å": 15.9}}}, "run_times": ["search of many r²SCAN relaxations, four at a time, in the small cell, 10 runs (96 atoms): 584 to 865 s each on 16 vCPUs (AMD EPYC, Intel Xeon).", "r²SCAN relaxation, in the main cell, 30 runs: 27 to 98 s each on 8 vCPUs (AMD EPYC, Intel Xeon).", "HSE06 band edges, in the primitive cell (8 atoms): 8 s on 32 vCPUs (AMD EPYC).", "r²SCAN band edges, in the primitive cell, 2 runs (8 atoms): 6 to 10 s each on 32 vCPUs (AMD EPYC).", "HSE06 relaxation, in the main cell, 13 runs: 5 to 13 s each on one H100.", "r²SCAN single point, in the main cell on 2×2×2 k-points, 20 runs: 33 to 116 s each on 16 vCPUs (AMD EPYC, Intel Xeon).", "r²SCAN single point, in the main cell, 8 runs: 20 to 44 s each on 8 vCPUs (AMD EPYC).", "r²SCAN relaxation, in the large cell: 31 s on 32 vCPUs (AMD EPYC).", "r²SCAN relaxation, in the large cell, 3 runs: 4 to 6 s each on one H100."]}